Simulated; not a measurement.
{"formula": "ScIn2Al", "space_group": "P4/mmm", "property": "electric field gradients and quadrupole couplings", "method": {"name": "r²SCAN", "program": "dft", "known_error": "In our tests on 74 crystals, 83 quadrupole couplings of various elements lay typically 10% from the measured ones, and within 25% four times in five, though small ones can be far off."}, "notes": ["The gradients are for atoms at rest. Vzz is the tensor's principal value of largest size. A coupling is the size of eQVzz/h, for the isotope's tabulated quadrupole moment Q (Stone, IAEA, INDC(NDS)-0833, 2021).", "Spin–orbit coupling is left out, which can move the gradients at and beside In. In our tests it moved some heavy elements' by next to nothing, and Bi's in Bi₂Se₃ by over half."], "caution": "Some of these results are doubtful; see the notes after them.", "values": {"sites": {"Sc": {"Vzz_1e21_V_per_m2": 0.2, "asymmetry": 0.0, "isotope": "45Sc", "quadrupole_coupling_size_MHz": 1.05, "highest_NQR_line_MHz": 0.225}, "In": {"Vzz_1e21_V_per_m2": 10.2, "asymmetry": 0.21, "isotope": "115In", "quadrupole_coupling_size_MHz": 190, "highest_NQR_line_MHz": 31.5}, "Al": {"Vzz_1e21_V_per_m2": 2.06, "asymmetry": 0.0, "Vzz_axis": "along c", "isotope": "27Al", "quadrupole_coupling_size_MHz": 7.32, "highest_NQR_line_MHz": 2.2}}}, "structure": {"cell": {"a": 4.354, "c": 4.358}, "sites": [["Sc", "1a", 0, 0, 0], ["In", "2e", 0, 0.5, 0.5], ["Al", "1c", 0.5, 0.5, 0]], "relaxed_in": "r²SCAN", "starting_structure": "a calculated one from the Alexandria database"}, "ground_state": {"method": "r²SCAN", "program": "dft", "energy_above_hull_meV_per_atom": 57, "magnetic_order": "none"}, "notes_on_the_results": {"notes": ["By Löwdin's projections, Al's p orbital along the axis of Vzz holds 0.59 electrons, and the two across it 0.77 each on average. These counts move charge from anions to cations, so they compare only between sites with like neighbours, and to about 0.03 electron. In our tests an imbalance of under 0.2 electron followed the gradient poorly.", "At Sc and In, a coarser mesh of k-points may change the gradient by up to a quarter, or by 0.04 × 10²¹ V/m² where it is small."]}, "run_times": {"this_property": ["r²SCAN single point with electric field gradients (4 atoms, 11,664 k-points): 11 s on 16 vCPUs (AMD EPYC).", "r²SCAN single point with electric field gradients (4 atoms, 4,394 k-points): 17 s on 4 vCPUs (AMD EPYC).", "r²SCAN single point (4 atoms, 2,420 k-points): 11 s on 4 vCPUs (AMD EPYC).", "Together these used 4.8 vCPU-minutes."]}}